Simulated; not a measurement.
{"formula": "Li3CuI4", "space_group": "I-42m", "property": "band gap", "method": {"name": "HSE06, without phonons or spin–orbit coupling, but for the values that name the coupling", "program": "dft"}, "notes": ["The change that spin–orbit coupling makes to the gap is from HSE06 made self-consistent with it.", "The remaining notes are on the crystal's structure and ground state.", "r²SCAN binds monovalent Cu in halides too weakly against divalent Cu and the metal, by 0.3 to 0.5 eV for each Cu atom in our tests against measurement. So it makes the real CuCl, CuBr and CuI unstable, and halides with less Cu too stable."], "values": {"band_gap_eV": 4.41, "gap_type": "direct", "valence_top_at": "Γ", "conduction_bottom_at": "Γ", "least_direct_gap_eV": 4.41, "band_gap_with_spin_orbit_eV": 4.17, "least_direct_gap_with_spin_orbit_eV": 4.17}, "structure": {"cell": {"a": 6.257, "c": 12.467}, "sites": [["Li", "2a", 0, 0, 0], ["Li", "4d", 0, 0.5, 0.25], ["Cu", "2b", 0, 0, 0.5], ["I", "8i", 0.2411, 0.2411, 0.3786]], "relaxed_in": "r²SCAN+rVV10", "starting_structure": "a calculated one from the Alexandria database"}, "ground_state": {"method": "r²SCAN+rVV10", "program": "dft", "energy_above_hull_meV_per_atom": 20, "band_gap_eV": 3.37, "band_gap_with_spin_orbit_eV": 3.26, "magnetic_order": "none"}, "notes_on_the_results": {"on_the_method": {"known_error": "In our tests on ten ionic halides to which it gave 4 to 6 eV, HSE06 was 1.1 to 2.6 eV narrower than the measured band gap."}}, "run_times": {"this_property": ["HSE06 single point with band energies (8 atoms, 3×3×3 k-mesh, bands at 6 k-points): 7 s on 16 vCPUs (AMD EPYC).", "HSE06 single point (8 atoms, 16 k-points): 8 s on 16 vCPUs (Intel Xeon).", "HSE06+SOC single point (8 atoms, 16 k-points): 45 s on 16 vCPUs (Intel Xeon).", "Together these used 16 vCPU-minutes."]}}